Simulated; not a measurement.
{"formula": "Ag3OsBr8", "space_group": "C222", "property": "magnetic ground state among collinear orders", "method": {"name": "r²SCAN+rVV10", "program": "dft", "known_error": "On oxides and halides that come out as metals without a U in our tests, it told rightly whether a magnet has a net moment or is an antiferromagnet in 25 of 44, and gave moments to 32 of 38 that have no magnetic order. Its competing phases and elements may have used any of our builds. Put on one zero, their energies agreed within 0.13 meV per atom in nine of ten, but about one magnetic run in fifty ended in another state."}, "notes": ["The moments are spins alone, and a site's is that within a sphere whose radius is about 0.4 of its atom's shortest bond. That holds only a third to three quarters of a 4d or 5d ion's spin.", "A label such as Ag1 counts that element's sites, in the structure's order.", "The values with spin–orbit coupling rest on a further run, with no atom moved and the spins started along c. All the others leave it out.", "Without a U, r²SCAN+rVV10 can turn an insulating oxide or halide with moments into a metal.", "The magnetic orders were compared without spin–orbit coupling, which is strong on Os, and can change which is lowest.", "r²SCAN+rVV10 can give a metal moments that are too large, or that the real one lacks, and can choose the wrong order."], "caution": "Some of these results are doubtful; see the notes after them.", "values": {"magnetic_order": "antiferromagnetic", "kind_of_order_is_decided_in_this_method": true, "net_moment_μB_per_formula_unit": 0.0, "site_moments_μB": {"Ag1": [0.09, -0.09], "Ag2": [0.04, -0.04, 0.0], "Os": [1.23, -1.23], "Br1": [0.07, -0.07], "Br2": [0.03, -0.03], "Br3": [0.07, -0.07]}, "with_spin_orbit": {"sizes_of_spin_moments_μB": {"Os": 1.12}}, "without_it_on_the_same_k_points": {"sizes_of_spin_moments_μB": {"Os": 1.24}}, "list_of_orders": [{"order": "the ground state's order (spins opposed in half of the Os–Os pairs at 6.62 Å and none at 8.13 Å)", "energy_meV_per_magnetic_atom": -18.5}, {"order": "spins opposed in all of the Os–Os pairs at 6.62 Å and all at 8.13 Å", "energy_meV_per_magnetic_atom": -11.7}, {"order": "spins opposed in half of the Os–Os pairs at 6.62 Å and all at 8.13 Å", "energy_meV_per_magnetic_atom": -8.9}, {"order": "spins opposed in none of the Os–Os pairs at 6.62 Å and all at 8.13 Å", "energy_meV_per_magnetic_atom": -8.3}, {"order": "parallel spins", "energy_meV_per_magnetic_atom": 0}]}, "structure": {"cell": {"a": 7.483, "b": 10.929, "c": 8.133}, "sites": [["Ag", "2a", 0, 0, 0], ["Ag", "4k", 0.25, 0.25, 0.7629], ["Os", "2d", 0, 0, 0.5], ["Br", "4g", 0, 0.2423, 0], ["Br", "4h", 0, 0.2283, 0.5], ["Br", "8l", 0.2366, -0.0045, 0.7128]], "relaxed_in": "r²SCAN+rVV10", "starting_structure": "a calculated one from the Alexandria database"}, "ground_state": {"method": "r²SCAN+rVV10", "program": "dft", "energy_above_hull_meV_per_atom": 22}, "notes_on_the_results": {"notes": ["By their coarse meshes of k-points, the list's energies can be several meV off.", "Spins are opposed in half of the Os–Os pairs at 6.62 Å and in all at 7.48 Å. The spins form alternating (110) layers, 6.2 Å apart. With its spins parallel, the net moment is 2.59 μB per formula unit, which counts the spin outside the spheres too.", "This is the lowest state found from 13 collinear starts. The list's distances and energies, per Os, are from rougher runs with fewer k-points, on the structure relaxed from parallel spins. With the full k-points, and relaxed only where that promised a gain, this state lies 5.4 meV per Os below parallel spins. Relaxing this order promised next to no gain, so its structure is the one to which the parallel start relaxed. The list leaves out further states, from +6.2 up."]}}